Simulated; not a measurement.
{"formula": "SrCu6Si4", "space_group": "P-6m2", "property": "plasma frequency and Fermi velocity", "method": {"name": "r²SCAN", "program": "The DFT code and BoltzTraP2 26.3.1", "known_error": "In our tests on 28 metals, its plasma frequencies missed the measured ones by 13% in the median and were mostly too high, most of all in the magnets Fe and FeSn, at 1.7 and 2.6 times the measured."}, "notes": ["BoltzTraP2 interpolated the bands from 288 irreducible k-points. The sums over the Fermi surface are at 300 K, without spin–orbit coupling. The plasma frequency is Drude's, unscreened. All electrons are taken to have one mean free path λ, which isn't calculated. Correlations that make electrons heavier are left out."], "values": {"plasma_frequency_eV": 4.85, "rms_fermi_velocity_1e5_m_per_s": 6.58, "resistivity_times_mean_free_path_1e-16_ohm_m2": 14.6, "lowest_plasma_frequency_eV": 4.38, "highest_plasma_frequency_eV": 5.67, "resistivity_times_mean_free_path_along_best_axis_1e-16_ohm_m2": 11.6, "resistivity_times_mean_free_path_along_worst_axis_1e-16_ohm_m2": 16.8}, "structure": {"cell": {"a": 6.793, "c": 3.946}, "sites": [["Sr", "1a", 0, 0, 0], ["Cu", "3j", 0.5373, 0.4627, 0], ["Cu", "3k", 0.2092, 0.7908, 0.5], ["Si", "1c", "1/3", "2/3", 0], ["Si", "3k", 0.7962, 0.2038, 0.5]], "relaxed_in": "r²SCAN", "starting_structure": "a calculated one from the Alexandria database"}, "ground_state": {"method": "r²SCAN", "program": "dft", "energy_above_hull_meV_per_atom": 129, "magnetic_order": "none"}, "notes_on_the_results": {"notes": ["The plasma frequency is 4.38 eV in the ab plane and 5.67 along c, with a root mean square of 4.85. On their own k-mesh, these sums have 0.30 states per eV and atom at the Fermi level.", "The resistivity times λ is 16.8 × 10⁻¹⁶ Ω m² in the ab plane and 11.6 along c, with a harmonic mean of 14.6."]}, "run_times": {"this_property": ["r²SCAN single point with band energies (11 atoms, 360 k-points, bands at 56 k-points): 37 s on 4 vCPUs (Intel Xeon).", "r²SCAN single point with band energies, 4 runs (11 atoms, 360 k-points): from 15 s (bands at 126 k-points) to 22 s (bands at 288 k-points) on 16 vCPUs, summing to 70 s.", "BoltzTraP2, band interpolation and Boltzmann transport, 3 runs (11 atoms, 6 bands): from 10 s (126 irreducible k-points) to 13 s (56 irreducible k-points) on 4 vCPUs (AMD EPYC), summing to 33 s.", "Together these used 23 vCPU-minutes."]}}